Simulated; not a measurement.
{"formula": "InGaN2", "space_group": "Pmc2_1", "property": "point defect", "of": {"defect": "N on In's site"}, "method": {"name": "HSE06 supercell at one k-point, with the atoms held where r²SCAN left them after a search in PBEsol, and corrected for its size", "program": "VASP 6.6.1, with our DFT code for the band gap and the permittivities, and pydefect 0.10.1 for the correction", "known_error": "This sort of defect wasn't checked systematically, but donors' levels deeper than 0.1 eV were 0.3 eV from measured ones on average, and anion vacancies' 0.5 eV."}, "notes": ["Charges from +2 to −2 were calculated, in a supercell of 64 atoms whose images lie 10.4 Å apart. There, at one mean-value k-point, away from Γ, VASP relaxed 17 defect structures with PBEsol, and then, with r²SCAN, the best at each charge that the defect held. A relaxation stops, often at its first step in the second functional, once it is predicted to gain under 4 meV more in the first or 8 meV in the second, and that gain is counted. One that runs out of steps may have up to 50 meV left. The size correction (after Kumagai and Oba) uses a static permittivity of 11.2 to 12.4 by axis.", "Only the nearest neighbours are listed, so longer bonds may be left out."], "caution": "Some of these results are doubtful; see the notes after them.", "structure": {"cell": {"a": 3.344, "b": 5.855, "c": 5.452}, "sites": [["In", "2a", 0, 0.1736, 0], ["Ga", "2b", 0.5, 0.3394, 0.499], ["N", "2a", 0, 0.1838, 0.6014], ["N", "2b", 0.5, 0.3573, 0.1423]], "relaxed_in": "r²SCAN", "starting_structure": "an ordered model of a disordered alloy, made by putting other elements into a structure from the Materials Project or the Crystallography Open Database and relaxing it with the learned potential PET-OMat"}, "values": {"host_band_gap_eV": 1.59, "stable_charges": null, "transition_levels": [{"charges": "+2/0", "above_valence_band_eV": 0.85, "below_conduction_band_eV": 0.74}]}, "ground_state": {"method": "r²SCAN", "program": "our DFT code", "energy_above_hull_meV_per_atom": 33, "magnetic_order": "none"}, "notes_on_the_results": {"notes": ["VASP then ran HSE06 on four of the defect's structures and on the perfect cell, with the atoms held. Those are the states that were stable in r²SCAN or might become so, and the hybrid hasn't tested any other charge. The valence-band top is the perfect cell's highest level, moved by r²SCAN's step from its k-point to the true top, and the gap of 1.6 eV is HSE06's by our DFT code.", "The study in r²SCAN has these doubts. A separate search, for the crystal's doping limits, found this defect lower, with a formation energy at the valence-band top of 4.21 eV at a charge of +3. So which charges are stable isn't settled, nor is any level or energy that this undercuts. The hybrid ran only on its structures, so a level beside a charge of +3 isn't settled here either.", "As the Fermi level rises through the gap, the defect's charge seems to go from +2 to 0. (+2/0) lies 0.85 eV above the valence-band top and 0.74 eV below the conduction-band bottom. It takes more than one electron at once (negative U), and there the charge +1 lies 0.20 eV higher. No negative state was found to be stable in the gap (though the crossing (0/−1) lies only 0.24 eV inside the conduction band).", "Counting from the valence-band top, the study from r²SCAN's energies, in the same gap, has (+2/0) at 0.83 eV.", "At a charge of +2, it has 3 N at 1.35 to 1.39 Å, where In had 4 N at 2.13 to 2.17 Å, and lies 0.8 Å off the site, and one N atom has moved 0.8 Å towards the defect's site. At a charge of 0, it has 2 N at 1.35 Å, where In had 4 N at 2.13 to 2.17 Å, and lies 0.8 Å off the site.", "At a charge of 0, HSE06 leaves a force of 1.4 eV/Å, net of any in the perfect cell, on an atom, so that state might gain up to some tenths of an eV by relaxing.", "The remaining notes are on the crystal's structure and ground state.", "At its size, the gap in r²SCAN is typically 20 to 40% too narrow, by our tests, and can be under half the real one."]}, "run_times": {"this_property": ["Our DFT code, r²SCAN single point (8 atoms, 90 k-points): 5 s on 4 vCPUs (AMD EPYC).", "Our DFT code, HSE06 single point (8 atoms, 160 k-points): 19 s on 16 vCPUs (AMD EPYC).", "Our DFT code, r²SCAN single point with band energies (8 atoms, 250 k-points, bands at 4 k-points): 8 s on 4 vCPUs (AMD EPYC).", "Our DFT code, r²SCAN DFPT Γ-point phonons, permittivity and Born charges with their ground state (8 atoms, 224 k-points, further k-points of its own for the field's response): 33 s on 16 vCPUs (AMD EPYC).", "pydefect, finite-size charge corrections, 19 runs: 2 to 4 s each on 4 vCPUs, summing to 55 s.", "Its runs, timed or not, include those on the perfect crystal, and the semilocal search for the defect's structures."]}}